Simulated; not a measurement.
{"formula": "HgBeS2", "space_group": "Pna2_1", "property": "electric field gradients and quadrupole couplings", "method": {"name": "r²SCAN", "program": "dft", "known_error": "These runs use's own PAW data, which differ from the ground state's."}, "notes": ["The gradients are for atoms at rest. Vzz is the tensor's principal value of largest size. A coupling is the size of eQVzz/h, for the isotope's tabulated quadrupole moment Q (Stone, IAEA, INDC(NDS)-0833, 2021). A site's number counts its element's sites in the structure's order.", "Spin–orbit coupling is left out, which can move the gradients at and beside Hg. In our tests it moved some heavy elements' by next to nothing, and Bi's in Bi₂Se₃ by over half.", "We haven't compared a gradient at Hg with measurement, so the known error doesn't cover it.", "The remaining notes are on the crystal's structure and ground state.", "The gap in r²SCAN is typically 20 to 30% too narrow, by our tests."], "caution": "Some of these results are doubtful; see the notes after them.", "values": {"sites": {"Hg": {"Vzz_1e21_V_per_m2": 6.84, "asymmetry": 0.39, "Vzz_axis": "at 79° to its shortest bond (to S)", "isotope": "201Hg", "quadrupole_coupling_size_MHz": 64.0, "highest_NQR_line_MHz": 32.8}, "Be": {"Vzz_1e21_V_per_m2": 0.048, "asymmetry": 0.22, "isotope": "9Be", "quadrupole_coupling_size_MHz": 0.061, "highest_NQR_line_MHz": 0.031}, "S1": {"Vzz_1e21_V_per_m2": -2.74, "asymmetry": 0.83, "isotope": "33S", "quadrupole_coupling_size_MHz": 4.6, "highest_NQR_line_MHz": 2.55}, "S2": {"Vzz_1e21_V_per_m2": -3.54, "asymmetry": 0.29, "isotope": "33S", "quadrupole_coupling_size_MHz": 5.94, "highest_NQR_line_MHz": 3.01}}}, "structure": {"cell": {"a": 6.446, "b": 7.65, "c": 6.249}, "sites": [["Hg", "4a", 0.0867, 0.1249, 0], ["Be", "4a", 0.0701, 0.6254, 0.0065], ["S", "4a", 0.0507, 0.5936, 0.6683], ["S", "4a", 0.1122, 0.1553, 0.5956]], "relaxed_in": "r²SCAN", "starting_structure": "a calculated one from the Alexandria database"}, "ground_state": {"method": "r²SCAN", "program": "dft", "energy_above_hull_meV_per_atom": 44, "magnetic_order": "none"}, "notes_on_the_results": {"notes": ["Where the asymmetry is near 1, Vzz's sign and axis say little."]}, "run_times": {"this_property": ["r²SCAN single point with electric field gradients (16 atoms, 120 k-points): 38 s on 4 vCPUs (Intel Xeon)."]}}